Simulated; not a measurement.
{"formula": "Ag2MnSnTe4", "space_group": "Pmn2_1", "property": "refractive index and optical absorption", "method": {"name": "r²SCAN+rVV10 by independent particles, moved to HSE06's gap, without excitons, local fields, phonons or spin–orbit coupling", "program": "dft", "known_error": "We have no test on magnets, and in our tests on 54 other crystals with direct gaps over 1.2 eV, it missed the refractive index measured below the gap by 3% on average."}, "notes": ["In a magnet one shift for all transitions is crude, and those within an ion's own shell, which colour many such crystals, are missing. If p, d or f levels of Te form a band edge, spin–orbit coupling mixes them, which can brighten a weak or forbidden transition, though not one that parity forbids, and can shrink the spread between polarisations.", "Spin–orbit coupling, which is left out, narrows the band gap by an estimated 0.12 eV, and may move the onsets by as much.", "HSE06 can hold up moments and open a false gap in a compound that is really a metal, as many with one d electron or a mixed valence are.", "The onsets share the error of HSE06's gap. In our tests on eight chalcogenides of divalent manganese, HSE06 missed the measured gap by 0.3 eV on average, and was about 1 eV too narrow in the one oxide.", "The remaining notes are on the crystal's structure and ground state.", "Without a U, the gap in r²SCAN+rVV10 of a compound with moments on an open d shell can be several times too narrow.", "With spin–orbit coupling a gap in r²SCAN+rVV10 is usually too narrow, so it needn't be nearer the real one than the gap without.", "r²SCAN+rVV10 can choose the wrong magnetic order, or give one to a crystal that really has none."], "caution": "Some of these results are doubtful; see the notes after them.", "structure": {"cell": {"a": 8.891, "b": 7.829, "c": 7.433}, "sites": [["Ag", "4b", 0.2525, 0.1755, 0], ["Mn", "2a", 0, 0.6579, 0.0173], ["Sn", "2a", 0, 0.3374, 0.5131], ["Te", "2a", 0, 0.3332, 0.1393], ["Te", "2a", 0, 0.665, 0.6508], ["Te", "4b", 0.2535, 0.1602, 0.63]], "relaxed_in": "r²SCAN+rVV10", "starting_structure": "a guess, made by putting other elements into a known structure and scaling its cell"}, "values": {"refractive_index_at_long_wavelengths": 3.02, "electronic_permittivity": 9.15, "refractive_index_at_589_nm": 3.25, "refractive_index_at_589_nm_by_polarisation": {"along a": 3.18, "along b": 3.15, "along c": 3.4}, "birefringence_at_long_wavelengths": 0.082, "birefringence_at_589_nm": 0.245, "abbe_number": null, "onset_of_direct_absorption_at_1_per_μm_eV": 1.07, "onset_above_band_gap_eV": 0.11, "onset_of_direct_absorption_at_10_per_μm_eV": 1.52, "direct_absorption_at_589_nm_per_μm": 12, "efficiency_of_an_ideal_solar_cell_0.5_μm_thick_by_direct_absorption_percent": 28.8}, "ground_state": {"method": "r²SCAN+rVV10", "program": "dft", "energy_above_hull_meV_per_atom": 42, "magnetic_order": "antiferromagnetic"}, "notes_on_the_results": {"notes": ["Every transition is moved up by 0.45 eV, which makes the least direct gap 0.96 eV, as in HSE06. That is also its band gap.", "The transition across r²SCAN+rVV10's least direct gap is weak: its Kane energy 2|p|²/m is 0.97 eV, as a mean over polarisations (2.9 along a, 0.00 along b and 0.01 along c). The first transition at that point whose mean Kane energy is 1 eV or more lies 0.16 eV higher.", "Some polarisation reaches 1 per μm at 0.98 eV, and at 1.14 eV all of them do, a spread of 0.16 eV. By axis, it is first reached at 0.98 eV along a, 1.14 eV along b and 1.13 eV along c.", "Up to 8 eV, the mean ε₂, smoothed by 0.1 eV, has peaks of 3.5 at 1.5 eV and 9.6 at 4.2 eV.", "Light of 589 nm lies above the direct gap, so the index there is the real part of a complex one, which we haven't tested and which can change fast with the wavelength. The mean index rises by 0.0472 from 656 to 486 nm, for an Abbe number of 47.6, which doesn't count, since the crystal absorbs at or near those wavelengths.", "Sunlight (AM1.5G) offers 50.3 mA/cm² above the band gap of 0.96 eV, of which a film 500 nm thick on a mirror, with no reflection at its front, absorbs 46.4. With only the radiative loss of a perfect absorber with that gap, a film's efficiency would be 28.8%.", "The order of its spins splits polarisations that the given structure makes alike, so the spread of the onsets is unsure, and the birefringence may owe something to that order.", "The remaining notes are on the crystal's structure and ground state.", "The ground state's band edges weren't searched for again with spin–orbit coupling, so its gap with that may be too wide."]}, "run_times": {"this_property": ["HSE06 single point with band energies, 2 runs (32 atoms, 9 k-points, bands at 3 k-points, spin-polarised): 99 s to 1.7 min each on 32 vCPUs (AMD EPYC).", "PBEsol+U single point, 2 runs (32 atoms, 4 k-points, spin-polarised): 30 to 34 s each on 4 vCPUs (AMD EPYC).", "PBEsol+U search for the lowest filling of the orbitals (32 atoms, 4 k-points, spin-polarised, light settings): 38 s on 4 vCPUs (AMD EPYC).", "r²SCAN+rVV10 single point with independent-particle optics (32 atoms, 48 k-points, 12-point k-mesh for the optics, 460 bands, k·p interpolation between the k-points, spin-polarised): 5.0 min on 16 vCPUs (AMD EPYC).", "r²SCAN+rVV10 single point with independent-particle optics (32 atoms, 48 k-points, 1 k-point for the optics, 72 empty bands, spin-polarised): 8.7 min on 16 vCPUs (Intel Xeon).", "Together these used 5.6 vCPU-hours."]}}